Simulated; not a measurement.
{"formula": "Ta3Al5", "space_group": "Cmmm", "property": "orbital make-up of the electronic states", "method": {"name": "r²SCAN, with Löwdin's projections of the states", "program": "our DFT code", "known_error": "In our tests on 61 crystals, our DFT code and VASP agreed within 0.05 eV on a centre and 1 point on a share nine times in ten, but another choice of orbitals often changes a share by 10 to 60% of itself, and typically moves a centre by 0.1 eV, or by 0.3 for an early metal's d and 0.7 for a metal's p."}, "notes": ["Our DFT code projects the states on free atoms' orbitals, made orthogonal by Löwdin's method, and our own script averages over energy, so counts and shares are approximate.", "A shell's centre is the mean energy of the middle 80% of its filled states, over all its element's atoms, and its marks are the means around their 10% and 90% points. Its count includes its share of the bonds, so a formally empty shell has one too.", "Energies are from the Fermi level, and states are counted down to −17 eV. A shell may have gaps between its marks, so its centre is a mean and needn't be a level. Weight in a distant band can pull a mark far out, and the centre too.", "Densities of states are of both spins, and are converged to about 5%, except beside narrow peaks and in dips. Those at the Fermi level are averaged over about 0.1 eV, so beside a steep edge they take in its tail.", "The rest of the states lies in shells that aren't named, such as most elements' outer s, or in no orbital, as between the atoms. Most metals' empty p shells aren't projected on, so their neighbours' counts and shares take in part of that weight.", "These states are calculated without spin–orbit coupling, which would split Ta 5d."], "structure": {"cell": {"a": 8.096, "b": 8.392, "c": 3.81}, "sites": [["Ta", "2a", 0, 0, 0], ["Ta", "4h", 0.2604, 0, 0.5], ["Al", "2b", 0.5, 0, 0], ["Al", "4e", 0.25, 0.25, 0], ["Al", "4j", 0, 0.2448, 0.5]], "relaxed_in": "r²SCAN", "starting_structure": "a calculated one from the Alexandria database"}, "values": {"filled_shells": {"Ta 5d": {"electrons_per_atom": 4.3, "centre_eV": -2.54, "lower_mark_eV": -5.5, "upper_mark_eV": -0.6}, "Al 3p": {"electrons_per_atom": 2.1, "centre_eV": -4.12, "lower_mark_eV": -8.1, "upper_mark_eV": -1.3}}, "states_at_the_fermi_level_per_eV_per_atom": 0.4, "mean_states_per_eV_per_atom_in_ranges_from_the_fermi_level": {"−1.5 to 0 eV": 0.44, "−0.3 to 0 eV": 0.42, "0 to 0.3 eV": 0.47, "0 to 1.5 eV": 0.5}, "shares_at_the_fermi_level_percent": {"Ta 5d": 64, "Al 3p": 22, "the rest": 14}, "states_at_the_fermi_level_per_eV_per_atom_of_its_element": {"Ta 5d": 0.68, "Al 3p": 0.14}}, "ground_state": {"method": "r²SCAN", "program": "our DFT code", "energy_above_hull_meV_per_atom": 82, "magnetic_order": "none"}, "notes_on_the_results": {"notes": ["Within 1.5 eV of the Fermi level the density of states, per eV and atom and averaged over about 0.1 eV, is highest (0.63) at −1.40 eV. Within 1.5 eV of the Fermi level it is lowest (0.30) at −0.60 eV."]}, "run_times": {"this_property": ["Our DFT code, r²SCAN single point with density of states (8 atoms, 324 k-points, 2,057-point k-mesh for the density of states): 15 s on 16 vCPUs (AMD EPYC)."]}}